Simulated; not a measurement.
{"formula": "TiMnFeSb", "space_group": "F-43m", "property": "phonon spectrum", "method": {"name": "harmonic phonons by finite displacements in r²SCAN", "program": "Our DFT code for the forces and phonopy 4.13 for the interpolation, with our own scripts for the force constants and sums", "known_error": "In our tests of r²SCAN, 11 of 136 crystals with a measured structure had an imaginary mode, and in 7 crystals whose lowest mode was at 20i to 73i cm⁻¹, VASP's lay within 9 cm⁻¹ of it."}, "notes": ["The electrons are smeared by 0.15 eV, which weakens any anomaly that comes from the Fermi surface.", "The zone's boundary is listed only where a wave doubles the cell.", "The forces are those of its calculated ferrimagnetic order at 0 K.", "The k-points can move a metal's low modes far: in our tests a denser mesh raised one by half in one metal, and made a large imaginary one real in another.", "A negative frequency is an imaginary one.", "Wavevectors q are in the reciprocal axes of the conventional cell.", "The values leave out spin–orbit coupling.", "The remaining notes are on the crystal's structure and ground state.", "r²SCAN puts the magnetic metals Cr, Fe and Co too low in energy beside many of their compounds, so one that has been made can seem unstable, most of all where that element is among its competing phases.", "r²SCAN can give a metal moments that are too large, or that the real one lacks, and can choose the wrong order."], "caution": "Some of these results are doubtful; see the notes after them.", "values": {"has_imaginary_modes": true, "most_imaginary_frequency_cm-1": -36, "most_imaginary_at": "q = (1/3, 1/3, 0)", "highest_frequency_cm-1": 247, "optical_frequencies_at_gamma_cm-1": [151, 151, 151, 184, 184, 184, 218, 218, 218], "frequencies_at_zone_boundary_cm-1": {"X": [30, 30, 150, 156, 156, 171, 176, 176, 187, 201, 247, 247], "L": [56, 56, 112, 120, 120, 162, 187, 196, 196, 224, 224, 227]}, "dispersion_cm-1": {"(ζ, 0, 0)": {"ζ = 0": [0, 0, 0, 151, 151, 151, 184, 184, 184, 218, 218, 218], "ζ = 1/4*": [25, 25, 49, 139, 139, 157, 181, 194, 194, 217, 219, 219], "ζ = 1/2*": [40, 40, 95, 129, 129, 167, 178, 197, 197, 213, 228, 228], "ζ = 3/4*": [36, 36, 134, 141, 141, 170, 184, 187, 187, 206, 241, 241], "ζ = 1": [30, 30, 150, 156, 156, 171, 176, 176, 187, 201, 247, 247]}, "(ζ, ζ, 0)": {"ζ = 0": [0, 0, 0, 151, 151, 151, 184, 184, 184, 218, 218, 218], "ζ = 1/4*": [-19, 38, 73, 135, 139, 153, 182, 194, 198, 219, 220, 220], "ζ = 1/3": [-36, 63, 88, 127, 138, 154, 180, 190, 198, 224, 226, 230], "ζ = 1/2*": [12, 75, 88, 142, 155, 162, 177, 180, 195, 225, 228, 230], "ζ = 3/4*": [33, 70, 114, 153, 156, 165, 176, 182, 200, 214, 235, 240], "ζ = 1": [30, 30, 150, 156, 156, 171, 176, 176, 187, 201, 247, 247]}, "(ζ, ζ, ζ)": {"ζ = 0": [0, 0, 0, 151, 151, 151, 184, 184, 184, 218, 218, 218], "ζ = 1/8*": [8, 8, 50, 142, 147, 147, 187, 187, 193, 217, 218, 218], "ζ = 1/4*": [26, 26, 86, 138, 138, 144, 192, 192, 192, 220, 220, 223], "ζ = 3/8*": [46, 46, 103, 126, 126, 162, 183, 195, 195, 223, 223, 228], "ζ = 1/2": [56, 56, 112, 120, 120, 162, 187, 196, 196, 224, 224, 227]}}, "density_of_states": {"bin_width_cm-1": 20, "percent_of_modes": [1, 5, 7, 4, 4, 3, 7, 12, 12, 19, 5, 19, 1], "percent_imaginary": 0.4}, "mean_frequency_cm-1": null, "zero_point_energy_meV_per_atom": null, "vibrational_entropy_J_per_K_mol_atoms": null, "isochoric_heat_capacity_J_per_K_mol_atoms": null}, "structure": {"cell": {"a": 6.253}, "sites": [["Ti", "4a", 0, 0, 0], ["Mn", "4c", 0.25, 0.25, 0.25], ["Fe", "4d", 0.75, 0.75, 0.75], ["Sb", "4b", 0.5, 0.5, 0.5]], "relaxed_in": "r²SCAN", "starting_structure": "a calculated one from the Open Quantum Materials Database"}, "ground_state": {"method": "r²SCAN", "program": "our DFT code", "energy_above_hull_meV_per_atom": 170, "magnetic_order": "ferrimagnetic"}, "notes_on_the_results": {"notes": ["The force constants are from frozen waves at 3 distinct wavevectors, on a superlattice that is at least 8 Å across. One more wave was calculated, where the interpolation was imaginary.", "There are imaginary modes at 1 of the 4 wavevectors that were calculated. The lowest calculated mode is 36i cm⁻¹ at q = (1/3, 1/3, 0). It has 43% of its kinetic energy on Sb, 24% on Mn, 21% on Fe and 12% on Ti, and moves the atoms mostly across the wavevector. So in r²SCAN the crystal would distort at 0 K, but that functional can invent such a mode in a magnetic metal. In our test it gave a stable ferromagnet (hcp Co) a mode of about 250i cm⁻¹ in two codes, where PBEsol has a real one at 266 cm⁻¹.", "The sums over the modes don't count as values, since they need every mode to be real. With every imaginary mode, which is 0.4% of all, taken as a real one of the same size, the sums over the zone give a mean frequency of 157 cm⁻¹, a zero-point energy of 29.2 meV per atom, and at 298 K an entropy of 35.9 and a heat capacity of 23.6 J/(K·mol of atoms).", "The dispersion's lines are in the reciprocal axes of the conventional cell, and run from Γ up to the wave that doubles the primitive cell. A point with * is interpolated, which is least sure for the lowest branches, and can make a real mode imaginary. On a superlattice under 10 Å across, a low mode with * can be off by half or more, as one was in our test of HfVGe. Here the interpolation may well make the lowest modes too soft."]}, "run_times": {"this_property": ["Our DFT code, r²SCAN single point (4 atoms, 14×14×14 k-mesh, spin-polarised): 19 s on 4 vCPUs (AMD EPYC).", "Our DFT code, r²SCAN single point, 16 runs (spin-polarised): from 42 s (4 atoms, 14×14×14 k-mesh) to 5.8 min (24 atoms, 378 k-points) on 16 vCPUs (AMD EPYC), summing to 35 min.", "phonopy, phonon spectrum and thermal properties from given force constants (4 atoms): 2 s on 4 vCPUs (AMD EPYC).", "phonopy, phonon density of states from given force constants (4 atoms): 1 s on 4 vCPUs (AMD EPYC).", "phonopy, phonon dispersion from given force constants (4 atoms): 2 s on 4 vCPUs (AMD EPYC).", "Together these used 9.3 vCPU-hours."]}}